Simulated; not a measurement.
{"formula": "Nb4V2Zn3C3", "space_group": "C2/c", "property": "plasma frequency and Fermi velocity", "method": {"name": "r²SCAN", "program": "The DFT code and BoltzTraP2 26.3.1", "known_error": "In our tests on 28 metals, its plasma frequencies missed the measured ones by 13% in the median and were mostly too high, most of all in the magnets Fe and FeSn, at 1.7 and 2.6 times the measured."}, "notes": ["BoltzTraP2 interpolated the bands from 1469 irreducible k-points. The sums over the Fermi surface are at 300 K, without spin–orbit coupling. The plasma frequency is Drude's, unscreened. All electrons are taken to have one mean free path λ, which isn't calculated. Correlations that make electrons heavier are left out."], "values": {"plasma_frequency_eV": 2.04, "rms_fermi_velocity_1e5_m_per_s": 2.43, "resistivity_times_mean_free_path_1e-16_ohm_m2": 30.4, "lowest_plasma_frequency_eV": 1.86, "highest_plasma_frequency_eV": 2.3, "resistivity_times_mean_free_path_along_best_axis_1e-16_ohm_m2": 26.4, "resistivity_times_mean_free_path_along_worst_axis_1e-16_ohm_m2": 33.3}, "structure": {"cell": {"a": 9.192, "b": 5.307, "c": 13.642, "beta": 102.98}, "sites": [["Nb", "8f", 0.1144, 0.0806, 0.0929], ["Nb", "8f", 0.2176, 0.0849, 0.4071], ["V", "8f", 0.0589, 0.4153, 0.9221], ["Zn", "4e", 0, 0.8681, 0.25], ["Zn", "8f", 0.1427, 0.4407, 0.249], ["C", "4c", 0.25, 0.25, 0], ["C", "8f", 0.0812, 0.2561, 0.5001]], "relaxed_in": "r²SCAN", "starting_structure": "a calculated one from the Open Quantum Materials Database"}, "ground_state": {"method": "r²SCAN", "program": "dft", "energy_above_hull_meV_per_atom": 74, "magnetic_order": "none"}, "notes_on_the_results": {"notes": ["The plasma frequency is 2.30 eV at 4° from the normal to the ab plane, 1.93 along b and 1.86 at 4° from a, with a root mean square of 2.04. On their own k-mesh, these sums have 0.37 states per eV and atom at the Fermi level.", "The resistivity times λ is 26.4 × 10⁻¹⁶ Ω m² at 10° from the normal to the ab plane, 32.4 along b and 33.3 at 10° from a, with a harmonic mean of 30.4."]}, "run_times": {"this_property": ["r²SCAN single point with band energies, 8 runs (24 atoms, 160 k-points): from 36 s (bands at 70 k-points) to 2.6 min (bands at 735 k-points) on 16 vCPUs (Intel Xeon), summing to 13 min.", "BoltzTraP2, band interpolation and Boltzmann transport, 4 runs (24 atoms, 10 bands): from 2 s (189 irreducible k-points) to 9 s (1,469 irreducible k-points) on 4 vCPUs (Intel Xeon), summing to 17 s.", "Together these used 3.5 vCPU-hours."]}}